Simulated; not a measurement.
{"formula": "LaIrGeSi2", "space_group": "I4mm", "property": "orbital make-up of the electronic states", "method": {"name": "r²SCAN, with Löwdin's projections of the states", "program": "our DFT code", "known_error": "In our tests on 61 crystals, our DFT code and VASP agreed within 0.05 eV on a centre and 1 point on a share nine times in ten, but another choice of orbitals often changes a share by 10 to 60% of itself, and typically moves a centre by 0.1 eV, or by 0.3 for an early metal's d and 0.7 for a metal's p."}, "notes": ["Our DFT code projects the states on free atoms' orbitals, made orthogonal by Löwdin's method, and our own script averages over energy, so counts and shares are approximate.", "A shell's centre is the mean energy of the middle 80% of its filled states, over all its element's atoms, and its marks are the means around their 10% and 90% points. Its count includes its share of the bonds, so a formally empty shell has one too.", "Energies are from the Fermi level, and states are counted down to −12 eV, or −17 for La 5d, Ge 4s, Ge 4p and Si 3p. A shell may have gaps between its marks, so its centre is a mean and needn't be a level. Weight in a distant band can pull a mark far out, and the centre too.", "Densities of states are of both spins, and are converged to about 5%, except beside narrow peaks and in dips. Those at the Fermi level are averaged over about 0.1 eV, so beside a steep edge they take in its tail.", "The rest of the states lies in shells that aren't named, such as most elements' outer s, or in no orbital, as between the atoms. Most metals' empty p shells aren't projected on, so their neighbours' counts and shares take in part of that weight.", "The d shell of La is wide enough to take in part of the neighbours' states, so its weight in the filled states and at the Fermi level can be too high.", "The f shell of La is empty in the free atom, so its count is mixed in from other states, and its weight in the filled states and at the Fermi level depends much on the projection.", "These states are calculated without spin–orbit coupling, which would split Ir 5d."], "structure": {"cell": {"a": 4.326, "c": 10.031}, "sites": [["La", "2a", 0, 0, 0], ["Ir", "2a", 0, 0, 0.3363], ["Ge", "2a", 0, 0, 0.5823], ["Si", "4b", 0, 0.5, 0.2375]], "relaxed_in": "r²SCAN", "starting_structure": "a calculated one from the Open Quantum Materials Database"}, "values": {"filled_shells": {"La 5d": {"electrons_per_atom": 2.2, "centre_eV": -3.37, "lower_mark_eV": -9.0, "upper_mark_eV": -0.9}, "La 4f": {"electrons_per_atom": 0.2, "centre_eV": -1.94, "lower_mark_eV": -6.0, "upper_mark_eV": -0.2}, "Ir 5d": {"electrons_per_atom": 8.1, "centre_eV": -3.74, "lower_mark_eV": -6.0, "upper_mark_eV": -1.7}, "Ge 4s": {"electrons_per_atom": 1.3, "centre_eV": -8.9, "lower_mark_eV": -11.4, "upper_mark_eV": -4.0}, "Ge 4p": {"electrons_per_atom": 2.7, "centre_eV": -3.58, "lower_mark_eV": -8.0, "upper_mark_eV": -1.0}, "Si 3p": {"electrons_per_atom": 2.5, "centre_eV": -4.07, "lower_mark_eV": -8.4, "upper_mark_eV": -1.2}}, "states_at_the_fermi_level_per_eV_per_atom": 0.28, "mean_states_per_eV_per_atom_in_ranges_from_the_fermi_level": {"−1.5 to 0 eV": 0.36, "−0.3 to 0 eV": 0.28, "0 to 0.3 eV": 0.31, "0 to 1.5 eV": 0.32}, "shares_at_the_fermi_level_percent": {"Si 3p": 22, "Ge 4p": 21, "Ir 5d": 18, "La 5d": 16, "La 4f": 7, "Ge 4s": 1, "the rest": 15}, "states_at_the_fermi_level_per_eV_per_atom_of_its_element": {"La 5d": 0.22, "La 4f": 0.1, "Ir 5d": 0.25, "Ge 4s": 0.01, "Ge 4p": 0.3, "Si 3p": 0.16}}, "ground_state": {"method": "r²SCAN", "program": "our DFT code", "energy_above_hull_meV_per_atom": 0, "magnetic_order": "none"}, "notes_on_the_results": {"notes": ["Within 1.5 eV of the Fermi level the density of states, per eV and atom and averaged over about 0.1 eV, is highest (0.69) at the lower end of that range. Within 1.5 eV of the Fermi level it is lowest (0.24) at +0.90 eV."]}, "run_times": {"this_property": ["Our DFT code, r²SCAN single point with density of states (5 atoms, 9×9×9 k-mesh, 17×17×17 k-mesh for the density of states): 46 s on 4 vCPUs (AMD EPYC)."]}}